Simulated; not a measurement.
{"formula": "Sr2Ag4In5", "space_group": "Fmmm", "property": "Bader charges", "method": {"name": "r²SCAN, with Bader's analysis of the density", "program": "our DFT code", "known_error": "In our tests on over 100 crystals, our DFT code's and VASP's mean charges of an element differed by 0.01 e in the median, and by about 0.3 e at most, in perchlorates, where our DFT code's match a calculation with all the electrons."}, "notes": ["Sites are numbered by element in the order of the structure's list, and are given only where an element's atoms differ by 0.05 e or more.", "A Bader charge is not an oxidation state: in a salt it's usually smaller, and in an alloy it also counts how the atoms share the space.", "Our own script averages the atoms' charges, and gives any maximum of the density on a bond between two like atoms of a non-metal or metalloid to those atoms.", "Electrons between the atoms, as in an electride, count as an atom's unless the density has a maximum there."], "structure": {"cell": {"a": 6.107, "b": 10.328, "c": 17.779}, "sites": [["Sr", "8i", 0, 0, 0.3701], ["Ag", "16m", 0, 0.1458, 0.1334], ["In", "4a", 0, 0, 0], ["In", "8e", 0.25, 0.25, 0], ["In", "8f", 0.25, 0.25, 0.25]], "relaxed_in": "r²SCAN", "starting_structure": "a calculated one from the Alexandria database"}, "values": {"mean_charges_e": {"Sr": 1.41, "Ag": -0.56, "In": -0.12}, "charges_of_unlike_sites_e": {"In1": -0.06, "In2": -0.2, "In3": -0.07}, "mean_basin_volumes_Å3": {"Sr": 21.6, "Ag": 25.4, "In": 27.1}}, "ground_state": {"method": "r²SCAN", "program": "our DFT code", "energy_above_hull_meV_per_atom": 83, "magnetic_order": "none"}, "run_times": {"this_property": ["Our DFT code, r²SCAN single point with Bader charges (11 atoms, 300 k-points): 52 s on 4 vCPUs (Intel Xeon)."]}}